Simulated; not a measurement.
{"formula": "Ca8Cr3N8", "space_group": "C2/m", "property": "plasma frequency and Fermi velocity", "method": {"name": "r²SCAN", "program": "The DFT code and BoltzTraP2 26.3.1", "known_error": "In our tests on 28 metals, its plasma frequencies missed the measured ones by 13% in the median and were mostly too high, most of all in the magnets Fe and FeSn, at 1.7 and 2.6 times the measured."}, "notes": ["BoltzTraP2 interpolated the bands from 514 irreducible k-points. The sums over the Fermi surface are at 300 K, without spin–orbit coupling. The plasma frequency is Drude's, unscreened. All electrons are taken to have one mean free path λ, which isn't calculated. Correlations that make electrons heavier are left out.", "These are the figures of the magnetic order that is given, and can change much with that order.", "The remaining notes are on the crystal's structure and ground state.", "r²SCAN can give a metal moments that are too large, or that the real one lacks, and can choose the wrong order.", "r²SCAN puts the magnetic metals Cr, Fe and Co too low in energy beside many of their compounds, so this crystal's energy above the hull may be too high."], "caution": "Some of these results are doubtful; see the notes after them.", "values": {"plasma_frequency_eV": 0.97, "rms_fermi_velocity_1e5_m_per_s": 1.45, "resistivity_times_mean_free_path_1e-16_ohm_m2": 85.3, "lowest_plasma_frequency_eV": 0.81, "highest_plasma_frequency_eV": 1.2, "resistivity_times_mean_free_path_along_best_axis_1e-16_ohm_m2": 55.3, "resistivity_times_mean_free_path_along_worst_axis_1e-16_ohm_m2": 140, "spin_polarisation_of_current_percent": 100}, "structure": {"cell": {"a": 17.868, "b": 4.975, "c": 7.206, "beta": 106.92}, "sites": [["Ca", "4i", 0.0957, 0, 0.4576], ["Ca", "4i", 0.1672, 0, 0.9672], ["Ca", "4i", 0.3055, 0, 0.7011], ["Ca", "4i", 0.4706, 0, 0.2395], ["Cr", "2a", 0, 0, 0], ["Cr", "4i", 0.3114, 0, 0.2956], ["N", "4i", 0.0278, 0, 0.7824], ["N", "4i", 0.2198, 0, 0.3286], ["N", "4i", 0.3206, 0, 0.0666], ["N", "4i", 0.3962, 0, 0.4937]], "relaxed_in": "r²SCAN", "starting_structure": "a calculated one from the Alexandria database"}, "ground_state": {"method": "r²SCAN", "program": "dft", "energy_above_hull_meV_per_atom": 57, "magnetic_order": "ferrimagnetic"}, "notes_on_the_results": {"notes": ["The plasma frequency is 1.20 eV along b, 0.85 at 29° from [101] and 0.81 at 19° from [10−1], with a root mean square of 0.97.", "The resistivity times λ is 55.3 × 10⁻¹⁶ Ω m² along b, 101 at 13° from the normal to the bc plane and 140 at 13° from c, with a harmonic mean of 85.3.", "The mean plasma frequency is 0.01 eV for the spin of the positive moments and 0.97 eV for the spin of the negative moments, which add in squares. In these sums the two spins have 0.00 and 0.27 states per eV and atom. With one relaxation time, the current's spin polarisation is 100%, in favour of the spin of the negative moments.", "In this method it has few carriers, whose number rests on a slight overlap of the bands, so these figures are only rough.", "The remaining notes are on the crystal's structure and ground state.", "Without a U, r²SCAN may turn an insulating nitride with moments into a metal: in our tests HSE06 opened a gap of over 0.3 eV in 12 of 40 such metals."]}, "run_times": {"this_property": ["r²SCAN single point with band energies, 5 runs (19 atoms, 336 k-points, spin-polarised): from 38 s (bands at 69 k-points) to 84 s (bands at 320 k-points) on 16 vCPUs (AMD EPYC), summing to 5.2 min.", "BoltzTraP2, band interpolation and Boltzmann transport, 3 runs (19 atoms, 11 bands): from 4 s (69 irreducible k-points) to 5 s (514 irreducible k-points) on 4 vCPUs (AMD EPYC), summing to 13 s.", "Together these used 84 vCPU-minutes."]}}